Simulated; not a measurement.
{"formula": "C4H5LiO2", "space_group": "C2/c", "property": "surface energy and band edges", "of": {"face": "(1 0 0)", "termination": "H, with HC at 1.03 Å beneath it as cut"}, "method": {"name": "r²SCAN+rVV10 on a slab, with HSE06 for the band edges that are marked so", "program": "dft", "known_error": "In our tests on ten faces, ionisation energies were on average 0.4 eV off in HSE06 and 0.8 in r²SCAN, and up to 1.1 and 1.7 too low (MgO), and seven faces' affinities 0.3 and 0.4 eV off on average, and up to 0.9 and 1.2; the surface energy is untested."}, "notes": ["Layers, chains or molecules can stay where the learned potential left them, with forces under the limit, so the outer atoms' moves are unsure.", "The cut breaks no bond between nearest neighbours.", "The slab is bare and stoichiometric. A learned potential (PET-OMat) chose its cut and starting positions, from which r²SCAN+rVV10 relaxed it, with its middle held. A reconstruction may have been missed.", "The remaining notes are on the crystal's structure and ground state.", "The gap in r²SCAN+rVV10 is typically 20 to 30% too narrow, by our tests."], "values": {"surface_energy_J_per_m2": 0.086, "cleavage_energy_meV_per_A2": 10.7, "ionisation_energy_eV": 5.65, "electron_affinity_eV": 1.61, "ionisation_energy_hse06_eV": 6.19, "electron_affinity_hse06_eV": 1.17, "gap_at_face_eV": 4.04, "tensile_surface_stress_averaged_over_directions_N_per_m": 0.0, "outer_atoms_move_out_from_slab_middle_A": {"H": 0.01}}, "structure": {"cell": {"a": 21.005, "b": 5.039, "c": 8.522, "beta": 104.27}, "sites": [["Li", "8f", 0.2459, 0.1477, 0.1474], ["H", "8f", 0.0055, 0.2856, 0.1081], ["H", "8f", 0.0564, 0.0002, 0.1263], ["H", "8f", 0.0678, 0.2726, 0.0041], ["H", "8f", 0.1079, 0.4445, 0.7551], ["H", "8f", 0.1359, -0.0057, 0.3925], ["C", "8f", 0.0557, 0.2162, 0.1173], ["C", "8f", 0.1025, 0.3406, 0.2569], ["C", "8f", 0.1386, 0.2088, 0.3841], ["C", "8f", 0.1839, 0.3442, 0.5214], ["O", "8f", 0.1966, 0.4125, 0.0088], ["O", "8f", 0.2082, 0.2066, 0.6466]], "relaxed_in": "r²SCAN+rVV10", "starting_structure": "a measured one from the Crystallography Open Database", "slab": {"atoms": 144, "thickness_A": 30.5, "surface_cell": {"a": 5.04, "b": 8.52, "gamma": 90.0}}}, "ground_state": {"method": "r²SCAN+rVV10", "program": "dft", "energy_above_hull_meV_per_atom": 129, "magnetic_order": "none"}, "notes_on_the_results": {"notes": ["The remaining notes are on the crystal's structure and ground state.", "Its volume ends 8% smaller than in the measured structure from which it began. The calculation leaves out thermal and zero-point expansion."]}, "run_times": {"this_property": ["The learned potential PET-OMat, first guess at the structure, which DFT may not use (48 atoms): 19 s on 4 vCPUs (AMD EPYC).", "The learned potential PET-OMat, screening and relaxations of candidate slabs, 5 runs: from 16 s (at most 128 atoms) to 50 min (at most 200 atoms, 11 faces) on 16 vCPUs (AMD EPYC), summing to 84 min.", "r²SCAN+rVV10 relaxation in a fixed cell, 6 runs (cell with vacuum): from 31 s (96 atoms, 8 k-points, 6 steps) to 2.5 min (240 atoms, 4 k-points, 16 steps) on 16 vCPUs (AMD EPYC), summing to 7.1 min.", "r²SCAN+rVV10 single point, 12 runs: from 6 s (48 atoms, 40 k-points) to 65 s (240 atoms, 8 k-points, cell with vacuum) on 16 vCPUs (AMD EPYC), summing to 3.9 min.", "r²SCAN+rVV10 single point with band energies, 5 runs: from 6 s (48 atoms, 15 k-points, bands at 1 k-point) to 2.2 min (240 atoms, 8 k-points, bands at 22 k-points, cell with vacuum) on 16 vCPUs (AMD EPYC), summing to 4.1 min.", "HSE06 single point with band energies (48 atoms, 15 k-points, bands at 4 k-points): 28 s on 16 vCPUs (AMD EPYC).", "HSE06 single point, 3 runs (cell with vacuum): from 31 s (96 atoms, 3 k-points) to 92 s (144 atoms, 3 k-points) on 16 vCPUs (AMD EPYC), summing to 2.9 min.", "Together these used 27 vCPU-hours.", "These runs were for 3 cuts of its faces together."]}}